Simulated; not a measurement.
{"title": "A matched pair for the selective deposition of HfO₂: Hf(NO₃)₄, with no inhibitor, on Cu(111) and on hydroxylated Si₃N₄", "precursor": "Hf(NO₃)₄ [tetrakis(nitrato)hafnium]", "series": ["Selective deposition: each precursor, with no inhibitor, on two surfaces. The first is bare Cu(111), and the second is β-Si₃N₄(0001) with 6.0 OH and 6.0 NH per nm²", "Selective deposition: Hf(NO₃)₄ [tetrakis(nitrato)hafnium], with no inhibitor, on two surfaces. The first is bare Cu(111), and the second is each member in turn"], "method": "Plane-wave PAW DFT, on periodic slabs. Learned potentials quenched any glass and proposed the poses and paths, and r²SCAN+rVV10 refined the lowest, so it gives the structures, bond lengths and charges. The other functionals' energies are single points on those structures, with hybrids only where the slab has a gap. A lower pose or path may exist, and only a few sorts of first reaction were searched.", "known_errors": "Such calculations failed our test of whether they predict a measured selectivity. A kinetic rule, which we fixed beforehand, turned their energies into a call of growth on one surface, on the other, or with no selectivity. It was right for 22 of 50 published cases (44%), where always saying “no selectivity” is right for 25. Of the 25 selective cases it got 6 and had 3 backwards, and it called 9 of the other 25 selective. Where all the functionals agreed it was right for 19 of 38. On 24 further cases it got 11, as does that same guess. This tests the slabs, the energies and that rule together, and says nothing of any one energy's accuracy. The simpler comparisons of rates that are given here weren't tested themselves, and neither they nor the methods' agreement should be read as a forecast of whether or where a film grows. Each surface is one small, ideal patch, which is taken to stay as it is. A rate is that of the most reactive site that was found, however scarce, so a face with few such sites can seem as reactive as one with many. Steps, grain boundaries, dirt, later reactions, the precursor's decomposition in the gas and the growth of nuclei are left out, so a ratio of first steps' rates isn't a film's selectivity. This method's transition states missed our check against measurements: r²SCAN+rVV10 put 18 of 19, mostly of small molecules on silicon and metals, lower against the gas than experiments do, and was off by 0.38 eV on average (76% of their mean size, or 3.7 decades in a rate at 250 °C), and rev-vdW-DF2 by 0.30 eV (59%). A second check judged r²SCAN+rVV10's mean errors by pass marks that we fixed beforehand. Its measurements are mostly of small molecules, and its desorptions mostly of weakly bound ones, near 200 K. The 55 free-energy barriers to desorption from metals were 22% off, mostly too high, which passes, but is no better than guessing one value for all (rev-vdW-DF2 was 30% off, mostly too low, and misses). Without Au and Ag r²SCAN+rVV10's error is 32%, which would miss. The 31 on bare oxides and graphite were 18% off, which passes (rev-vdW-DF2 was 29% off, and misses). The 20 prefactors of desorption were 1.5 decades off, mostly too high, which only just passes, but is no better than guessing one value for all. The 16 free-energy barriers to a first reaction on metals were 26% off, mostly too low, which misses (rev-vdW-DF2 was 26% off, mostly too low, and misses). The 14 free-energy barriers to a layer's decomposition on metals were 51% off, mostly too high, which misses, and is no better than guessing one value for all (rev-vdW-DF2 was 50% off, and misses). The worst was four times too high, in a perfect layer that left its fragments no free site, and 3 more layers gave no value. The 10 chances that a precursor reacts at a collision were 4.2 decades off, too high in 8, which misses, and is no better than guessing one value for all (rev-vdW-DF2 was 4.0 decades off, too high in 8, and misses). About half of those references are our estimates from the dose that saturates a face, whereas the calculation is for its best site. The 12 chances that H₂ or CH₄ reacts at a collision with a metal were 1.6 decades off, too high in 12, which passes (rev-vdW-DF2 was 1.0 decades off, too high in 10, and passes). The 43 full layers' densities were 27% off, which misses. On metals the outcome was right for 42 of 43 molecules that react on heating, and 18 of 27 that leave whole, which misses. Another 5 of its slowest cases hadn't ended. No rate was checked for a precursor of Mo, Ru or Hf, on a native oxide, or for any precursor on a layer. The hydroxylated Si₃N₄ slab isn't in its lowest form. The values here count from the slab as it was prepared, unless they say otherwise.", "definitions": "Energies are electronic ones, in eV, with no zero-point term. A binding energy, a top and a reaction energy count from the surface and the molecule apart, and are negative where they lie lower. A reaction's top is its highest saddle, or what stands in for one, and its products may lie higher still. Its barrier is that top above the whole molecule's bound state, as it's given. No barrier was searched between that state and the gas or a path's start, so the desorption barrier is taken as the binding's size. A reaction's values are those of the site where its path was followed, and its product may lie lower at another. A table of the fastest reaction's rates takes each method's own fastest at each temperature. A star marks what is bound to the surface, and ·H a molecule or ligand that has taken up a hydrogen.", "rates": {"about": "Rates are by transition-state theory, from each named method's energies on r²SCAN+rVV10's structures, with a value for each temperature. The spread is the range of the methods' logarithms. rev-vdW-DF2 and optB88-vdW are close kin, so their agreement shows little. Gases are ideal, with their translation, rigid rotation, symmetry number and spin. Calculated vibrations are r²SCAN+rVV10's harmonic ones, of the whole molecule and of the surface's light atoms that it engages. A small imaginary one counts as real, and any under 50 cm⁻¹ is raised to that. Estimated vibrations come from a rule of ours, which turns a gas's rigid motions into soft vibrations and is fitted to calculated ones, so their prefactors are only typical ones. On 919 calculated states, most of them outside that fit, it misses the free energy's thermal part by 12% on average (about 13-fold in a rate at 280 °C), and by far more with bulky ligands, so it's shifted to match a like calculated state where there is one. Every site is taken to cover 0.2 nm², to match the calculated one, to ignore its neighbours and to trap each molecule that strikes it while it's empty. Desorption follows from that by detailed balance. “At once” marks a constant over kT/h, about 10¹³ s⁻¹, where this theory fails and no spread is given. A reaction's rate is how fast an unreacted site is converted for good, if that were its only reaction. A product can fall back until its by-product leaves, or until a further step uses it up, which is assumed to take a second. Only the time that a site spends unreacted is counted, so a rate can exceed that step's. A reaction with no barrier, whose product lies below the bound molecule, is taken straight from the gas, with no wait as that molecule, so its rate is an upper limit. The rate includes the wait for a molecule, so it can't exceed the collisions, and methods that all reach that limit may still differ on the barrier. Tunnelling, other conformers and a weakly bound molecule's free gliding are left out, so the spread isn't the whole error. These are single steps on an ideal face, and not rates of growth.", "celsius": [150, 250, 350], "pressures_Pa": {"precursor": 10}}, "surfaces": {"Cu(111)": {"is": "bare Cu(111)", "work_function_eV": {"r²SCAN+rVV10": 4.93}}, "hydroxylated Si₃N₄": {"is": "β-Si₃N₄(0001) with 6.0 OH and 6.0 NH per nm²", "note": "The crystal's own narrow channels run straight through the slab, to its held back. Its lowest empty level lies at its back.", "slab's_band_edges_from_the_vacuum_eV": {"r²SCAN+rVV10": {"highest_filled": -6.61, "lowest_empty": -1.92}, "HSE06-D3(BJ)": {"highest_filled": -7.25, "lowest_empty": -2.17}}}}, "precursor_on_the_clean_surfaces": {"Cu(111)": {"cell": "0.88 nm², 64 atoms before the gas, 4×4 k-points and 540 eV", "doubts": ["Some of these results are doubtful; see the notes after them."], "whole_molecule": {"held_by": "5 bonds between its O and the face's Cu", "shortest_distances_Å": {"its O to the face's Cu": 1.96}, "its_most_stretched_bond": "N–O, by 22%", "bader_charge_of_the_bound_molecule_e": -1.46, "binding_energy_eV": {"r²SCAN+rVV10": -1.46, "rev-vdW-DF2": -0.7, "optB88-vdW": -1.02, "spread": "0.76 eV (52%)"}, "vibrations": "calculated", "desorption": {"log10_prefactor_per_second_at_250_C": 18.3, "log10_rate_constant_per_second": {"r²SCAN+rVV10": [1.0, 4.4, 6.6], "rev-vdW-DF2": [10.1, 11.7, 12.8], "optB88-vdW": [6.3, 8.6, 10.2], "spread": [9.1, 7.3, 6.2]}}}, "fastest_reaction_by_r²SCAN+rVV10_at_250_C": {"equation": "Hf(NO₃)₄ → HfN₄O₁₂*, with its ring open", "doubts": ["Some of these results are doubtful; see the notes after them."], "sort": "scission of its N–O bond", "bader_charge_of_the_gas's_atoms_at_its_end_e": -1.49, "reaction_energy_eV": {"r²SCAN+rVV10": -3.5, "rev-vdW-DF2": -2.69, "optB88-vdW": -3.04, "spread": "0.81 eV (23%)"}, "vibrations": "calculated", "notes_on_the_results": {"doubts": ["No barrier was found on the path to its product, so its rate is an upper limit.", "Its reaction energy is that of a lower form of the product, to which no way was calculated."]}}, "log10_rate_of_the_fastest_reaction_per_site_per_second": {"r²SCAN+rVV10": [4.1, 4.0, 4.0], "rev-vdW-DF2": [4.1, 4.0, 4.0], "optB88-vdW": [4.1, 4.0, 4.0], "spread": [0.0, 0.0, 0.0]}, "notes_on_the_results": {"doubts": ["The bound molecule has a bond far longer than in the gas (N–O, by 22%), so it's only loosely called whole."]}}, "hydroxylated Si₃N₄": {"cell": "1.50 nm², 150 atoms before the gas, 1×1 k-points and 540 eV", "doubts": ["Some of these results are doubtful; see the notes after them."], "whole_molecule": {"held_by": "1 bond between its Hf and the face's O and 3 hydrogen bonds between its O and the face's H", "shortest_distances_Å": {"its Hf to the face's O": 2.0, "its O to the face's H": 2.01}, "its_most_stretched_bond": "Hf–O, by 6%", "bader_charge_of_the_bound_molecule_e": -0.21, "binding_energy_eV": {"r²SCAN+rVV10": -1.85, "rev-vdW-DF2": -1.48, "optB88-vdW": -1.87, "HSE06-D3(BJ)": -1.69, "ωB97M-V": -1.96, "spread": "0.48 eV (26%)"}, "vibrations": "calculated", "desorption": {"log10_prefactor_per_second_at_250_C": 19.2, "log10_rate_constant_per_second": {"r²SCAN+rVV10": [-1.5, 2.5, 5.2], "rev-vdW-DF2": [3.0, 6.1, 8.2], "optB88-vdW": [-1.7, 2.3, 5.0], "HSE06-D3(BJ)": [0.5, 4.1, 6.5], "ωB97M-V": [-2.7, 1.5, 4.3], "spread": [5.7, 4.6, 3.9]}}}, "fastest_reaction_by_r²SCAN+rVV10_at_250_C": {"equation": "O–H* + Hf(NO₃)₄ → O–Hf(NO₃)₃* + HNO₃", "sort": "exchange of its NO₃ with the face's O–H", "lengths_at_its_top_Å": {"O–H, parting": 1.31, "H–O, forming": 1.13, "Hf–O, forming": 2.06}, "barrier_eV": {"r²SCAN+rVV10": 1.07, "rev-vdW-DF2": 1.03, "optB88-vdW": 1.1, "HSE06-D3(BJ)": 1.08, "ωB97M-V": 1.14, "spread": "0.11 eV (10%)"}, "top_eV": {"r²SCAN+rVV10": -0.78, "rev-vdW-DF2": -0.45, "optB88-vdW": -0.78, "HSE06-D3(BJ)": -0.61, "ωB97M-V": -0.82, "spread": "0.37 eV (47%)"}, "reaction_energy_with_the_by_product_in_the_gas_eV": {"r²SCAN+rVV10": 0.02, "rev-vdW-DF2": 0.09, "optB88-vdW": -0.13, "HSE06-D3(BJ)": -0.1, "ωB97M-V": -0.04, "spread": "0.22 eV"}, "the_same_with_the_product_settled_to_a_lower_form_which_the_rates_do_not_use_eV": {"r²SCAN+rVV10": -0.08, "rev-vdW-DF2": -0.04, "optB88-vdW": -0.28, "HSE06-D3(BJ)": -0.23, "ωB97M-V": -0.17, "spread": "0.24 eV"}, "desorption_barrier_of_the_by_product_eV": {"r²SCAN+rVV10": 0.8, "rev-vdW-DF2": 0.54, "optB88-vdW": 0.65, "HSE06-D3(BJ)": 0.52, "ωB97M-V": 0.79, "spread": "0.28 eV (35%)"}, "vibrations": "calculated", "log10_prefactor_per_second_at_250_C": 12.1}, "log10_rate_of_the_fastest_reaction_per_site_per_second": {"r²SCAN+rVV10": [-2.4, 1.6, 2.8], "rev-vdW-DF2": [0.6, 1.0, 0.3], "optB88-vdW": [-0.9, 2.3, 2.9], "HSE06-D3(BJ)": [0.2, 2.3, 1.6], "ωB97M-V": [-2.9, 1.1, 2.9], "spread": [3.5, 1.3, 2.6]}, "other_reactions": [{"equation": "N–H* + Hf(NO₃)₄ → N–Hf(NO₃)₃* + HNO₃", "r²SCAN+rVV10": {"top_eV": 0.48, "reaction_energy_with_the_by_product_in_the_gas_eV": 0.53}}], "notes_on_the_results": {"doubts": ["One of the face's protons moved to, or well towards, another atom under the bound molecule. The binding includes that, and no barrier to it was searched for."]}}}, "comparison": {"about": "These are calculated steps on ideal slabs, and no forecast of whether or where a film grows, even where the methods agree. A rule that we built on such steps called 22 of 50 published cases of selective deposition rightly (44%), where always saying “no selectivity” gets 25. What follows comes from the same states as the rates above. The precursor's uptake is how often an empty site gains it for at least a second. Where the bound molecule stays that long, every collision is assumed to count, less any that a calculated saddle before that state turns back. Otherwise it's the collisions times the chance of its likeliest reaction that leaves its central atom there. It has a range where a product can fall back or carry that atom off, or where the whole molecule, if it ignored its neighbours, would fill most sites but leaves within a second, as the further step that uses that state up takes a second or no time. Where r²SCAN+rVV10 has a by-product leave within that second, its calculated exit is the further step, and gives no range.", "log10_of_the_precursor's_uptake_on_Cu(111)_over_that_on_hydroxylated Si₃N₄": {"r²SCAN+rVV10": [0.0, 1.0, 1.2], "rev-vdW-DF2": ["0.0 to 2.3", 3.1, 3.7], "optB88-vdW": [0.0, 0.3, 1.1], "spread": [2.3, 2.8, 2.6]}, "at_250_C": "By r²SCAN+rVV10, on Cu(111) the precursor is taken up by reacting (Hf(NO₃)₄ → HfN₄O₁₂*, with its ring open), at about 10^4 s⁻¹. On Cu(111) DFT didn't search for a barrier on the way to that path's start, so the rate may be too high. On hydroxylated Si₃N₄ the precursor is taken up by reacting (O–H* + Hf(NO₃)₄ → O–Hf(NO₃)₃* + HNO₃), at about 10^3 s⁻¹. On hydroxylated Si₃N₄ that uptake is an empty site's, but most sites hold the whole molecule, and so react at about 10^2 s⁻¹. Its calculated uptake is at least tenfold faster on Cu(111) by r²SCAN+rVV10 and rev-vdW-DF2, but within tenfold on the two by optB88-vdW. It's over 1 s⁻¹ on both by all 3 methods."}, "run_times": {"about": "Measured hours of all the calculations that this pair draws on, most of which other records share. A card is a GPU.", "programs": ["dft", "dft", "PET-MAD-S 1.6.0", "dft-python", "simple-dftd3 1.7"], "r²SCAN+rVV10": {"core_hours": 337.57}, "rev-vdW-DF2": {"core_hours": 20.54}, "optB88-vdW": {"core_hours": 20.01}, "HSE06-D3(BJ)": {"core_hours": 16.79, "card_hours": 0.01}, "ωB97M-V": {"core_hours": 76.92, "card_hours": 0.01}, "searches, and other runs": {"core_hours": 241.68, "card_hours": 0.11}}}